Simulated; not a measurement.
{"formula": "Fe11Ga13O32", "space_group": "P-1", "property": "electric field gradients and quadrupole couplings", "method": {"name": "r²SCAN+U (U = 2.5 eV on Fe)", "program": "dft", "known_error": "In our tests on 74 crystals, none a known magnet or with a U, 83 quadrupole couplings lay typically 10% from the measured ones, but small ones can be far off, and in four salts with nearly degenerate d orbitals Fe's Mössbauer splittings were mostly 1.6 to 3 times too large."}, "notes": ["The gradients are for atoms at rest. Vzz is the tensor's principal value of largest size. A coupling is the size of eQVzz/h, for the isotope's tabulated quadrupole moment Q (Stone, IAEA, INDC(NDS)-0833, 2021). A site's number counts its element's sites in the structure's order.", "The gradients are those of the magnetic state, whose order, uneven filling of the orbitals or slight distortion can give a site a gradient or an asymmetry that the structure's symmetry forbids. Where it makes a site's atoms differ, the largest is given. An NQR line leaves out the hyperfine field of that order, which would split it.", "The remaining notes are on the crystal's structure and ground state.", "In our tests on oxides, the gap in r²SCAN with a U missed measured ones by 0.5 eV on average, and was about as often too wide as too narrow.", "r²SCAN+U can choose the wrong magnetic order, or give one to a crystal that really has none.", "With a U, an order of the d orbitals can distort a crystal far more than it really does."], "caution": "Some of these results are doubtful; see the notes after them.", "structure": {"cell": {"a": 5.838, "b": 5.885, "c": 19.864, "alpha": 82.14, "beta": 81.63, "gamma": 60.85}, "sites": [["Fe", "1a", 0, 0, 0], ["Fe", "2i", 0.1264, 0.1212, 0.1234], ["Fe", "2i", 0.1265, 0.6253, 0.6255], ["Fe", "2i", 0.3752, 0.8766, 0.8755], ["Fe", "2i", 0.3772, 0.8766, 0.3738], ["Fe", "2i", 0.3807, 0.3736, 0.3742], ["Ga", "1h", 0.5, 0.5, 0.5], ["Ga", "2i", 0.0922, 0.0954, 0.7231], ["Ga", "2i", 0.1274, 0.6223, 0.1241], ["Ga", "2i", 0.1481, 0.1625, 0.5282], ["Ga", "2i", 0.2514, 0.2519, 0.2489], ["Ga", "2i", 0.3363, 0.3557, 0.9708], ["Ga", "2i", 0.4061, 0.3998, 0.7806], ["O", "2i", 0.0442, 0.5605, 0.813], ["O", "2i", 0.0488, 0.0801, 0.818], ["O", "2i", 0.0602, 0.0837, 0.3089], ["O", "2i", 0.0639, 0.5513, 0.3109], ["O", "2i", 0.1675, 0.1976, 0.9374], ["O", "2i", 0.1797, 0.1894, 0.4337], ["O", "2i", 0.1827, 0.7021, 0.9397], ["O", "2i", 0.209, 0.6702, 0.4401], ["O", "2i", 0.3013, 0.3253, 0.066], ["O", "2i", 0.3061, 0.8029, 0.0619], ["O", "2i", 0.309, 0.8063, 0.5607], ["O", "2i", 0.3107, 0.3309, 0.5605], ["O", "2i", 0.4166, 0.4447, 0.1874], ["O", "2i", 0.4263, 0.4374, 0.686], ["O", "2i", 0.4282, 0.9543, 0.1909], ["O", "2i", 0.4505, 0.9188, 0.6928]], "relaxed_in": "r²SCAN+U (U = 2.5 eV on Fe)", "starting_structure": "a calculated one from the Materials Project"}, "values": {"sites": {"Fe1": {"Vzz_1e21_V_per_m2": -5.22, "asymmetry": 0.41}, "Fe2": {"Vzz_1e21_V_per_m2": 16.2, "asymmetry": 0.6}, "Fe3": {"Vzz_1e21_V_per_m2": -4.53, "asymmetry": 0.35}, "Fe4": {"Vzz_1e21_V_per_m2": 17.7, "asymmetry": 0.66}, "Fe5": {"Vzz_1e21_V_per_m2": 17.4, "asymmetry": 0.58}, "Fe6": {"Vzz_1e21_V_per_m2": 15.3, "asymmetry": 0.45}, "Ga1": {"Vzz_1e21_V_per_m2": 3.18, "asymmetry": 0.93, "Vzz_axis": "towards a neighbouring O", "isotope": "69Ga", "quadrupole_coupling_size_MHz": 13.1, "highest_NQR_line_MHz": 7.44}, "Ga2": {"Vzz_1e21_V_per_m2": -1.53, "asymmetry": 0.5, "Vzz_axis": "at 49° to its shortest bond (to O)", "isotope": "69Ga", "quadrupole_coupling_size_MHz": 6.33, "highest_NQR_line_MHz": 3.29}, "Ga3": {"Vzz_1e21_V_per_m2": -2.97, "asymmetry": 0.08, "Vzz_axis": "at 21° to its shortest bond (to O)", "isotope": "69Ga", "quadrupole_coupling_size_MHz": 12.3, "highest_NQR_line_MHz": 6.15}, "Ga4": {"Vzz_1e21_V_per_m2": -1.17, "asymmetry": 0.79, "Vzz_axis": "at 20° to its shortest bond (to O)", "isotope": "69Ga", "quadrupole_coupling_size_MHz": 4.83, "highest_NQR_line_MHz": 2.66}, "Ga5": {"Vzz_1e21_V_per_m2": 1.32, "asymmetry": 0.84, "Vzz_axis": "at 53° to its shortest bond (to O)", "isotope": "69Ga", "quadrupole_coupling_size_MHz": 5.47, "highest_NQR_line_MHz": 3.04}, "Ga6": {"Vzz_1e21_V_per_m2": -1.13, "asymmetry": 0.45, "Vzz_axis": "at 17° to its shortest bond (to O)", "isotope": "69Ga", "quadrupole_coupling_size_MHz": 4.66, "highest_NQR_line_MHz": 2.41}, "Ga7": {"Vzz_1e21_V_per_m2": -1.44, "asymmetry": 0.36, "Vzz_axis": "at 38° to its shortest bond (to O)", "isotope": "69Ga", "quadrupole_coupling_size_MHz": 5.97, "highest_NQR_line_MHz": 3.05}, "O1": {"Vzz_1e21_V_per_m2": 6.41, "asymmetry": 0.82, "isotope": "17O", "quadrupole_coupling_size_MHz": 3.97, "highest_NQR_line_MHz": 1.08}, "O2": {"Vzz_1e21_V_per_m2": 7.28, "asymmetry": 0.43, "isotope": "17O", "quadrupole_coupling_size_MHz": 4.51, "highest_NQR_line_MHz": 1.31}, "O3": {"Vzz_1e21_V_per_m2": 6.35, "asymmetry": 0.63, "isotope": "17O", "quadrupole_coupling_size_MHz": 3.93, "highest_NQR_line_MHz": 1.1}, "O4": {"Vzz_1e21_V_per_m2": 6.81, "asymmetry": 0.57, "isotope": "17O", "quadrupole_coupling_size_MHz": 4.22, "highest_NQR_line_MHz": 1.2}, "O5": {"Vzz_1e21_V_per_m2": 6.23, "asymmetry": 0.67, "isotope": "17O", "quadrupole_coupling_size_MHz": 3.85, "highest_NQR_line_MHz": 1.08}, "O6": {"Vzz_1e21_V_per_m2": 6.76, "asymmetry": 0.2, "isotope": "17O", "quadrupole_coupling_size_MHz": 4.19, "highest_NQR_line_MHz": 1.25}, "O7": {"Vzz_1e21_V_per_m2": 6.28, "asymmetry": 0.25, "isotope": "17O", "quadrupole_coupling_size_MHz": 3.89, "highest_NQR_line_MHz": 1.15}, "O8": {"Vzz_1e21_V_per_m2": 6.88, "asymmetry": 0.55, "isotope": "17O", "quadrupole_coupling_size_MHz": 4.26, "highest_NQR_line_MHz": 1.21}, "O9": {"Vzz_1e21_V_per_m2": 7.12, "asymmetry": 0.47, "isotope": "17O", "quadrupole_coupling_size_MHz": 4.41, "highest_NQR_line_MHz": 1.27}, "O10": {"Vzz_1e21_V_per_m2": 6.36, "asymmetry": 0.66, "isotope": "17O", "quadrupole_coupling_size_MHz": 3.94, "highest_NQR_line_MHz": 1.1}, "O11": {"Vzz_1e21_V_per_m2": 6.75, "asymmetry": 0.61, "isotope": "17O", "quadrupole_coupling_size_MHz": 4.18, "highest_NQR_line_MHz": 1.18}, "O12": {"Vzz_1e21_V_per_m2": 6.33, "asymmetry": 0.67, "isotope": "17O", "quadrupole_coupling_size_MHz": 3.92, "highest_NQR_line_MHz": 1.09}, "O13": {"Vzz_1e21_V_per_m2": 6.42, "asymmetry": 0.85, "isotope": "17O", "quadrupole_coupling_size_MHz": 3.97, "highest_NQR_line_MHz": 1.08}, "O14": {"Vzz_1e21_V_per_m2": 6.72, "asymmetry": 0.17, "isotope": "17O", "quadrupole_coupling_size_MHz": 4.16, "highest_NQR_line_MHz": 1.24}, "O15": {"Vzz_1e21_V_per_m2": 7.31, "asymmetry": 0.47, "isotope": "17O", "quadrupole_coupling_size_MHz": 4.52, "highest_NQR_line_MHz": 1.3}, "O16": {"Vzz_1e21_V_per_m2": 7.01, "asymmetry": 0.53, "isotope": "17O", "quadrupole_coupling_size_MHz": 4.34, "highest_NQR_line_MHz": 1.24}}}, "ground_state": {"method": "r²SCAN+U", "program": "dft", "energy_above_hull_meV_per_atom": 16, "magnetic_order": "ferrimagnetic", "kind_of_order_is_decided_in_this_method": false}, "notes_on_the_results": {"notes": ["By Löwdin's projections, Ga1's p orbital along the axis of Vzz holds 0.45 electrons, and the two across it 0.45 each on average; Ga2's p orbital along the axis of Vzz holds 0.42 electrons, and the two across it 0.42 each on average; Ga3's p orbital along the axis of Vzz holds 0.45 electrons, and the two across it 0.45 each on average. These counts move charge from anions to cations, so they compare only between sites with like neighbours, and to about 0.03 electron. In our tests an imbalance of under 0.2 electron followed the gradient poorly.", "Where the asymmetry is near 1, Vzz's sign and axis say little.", "The remaining notes are on the crystal's structure and ground state.", "The crystal's relaxation began in space group C2/m with 56 atoms in the primitive cell, and didn't keep that symmetry.", "The magnetic order is undecided, since the lowest states are too close to rank with confidence.", "The gap depends on the order: in r²SCAN+U and on the same k-points, another state, with a net moment of 47.0 μB per formula unit, has a gap that is 0.07 eV narrower.", "The electrons with a U may settle in several states, and this is the lowest that a search found in this cell."]}, "run_times": {"this_property": ["r²SCAN+U single point with electric field gradients (56 atoms, 84 k-points, spin-polarised): 22 min on 16 vCPUs (Intel Xeon).", "r²SCAN+U single point (56 atoms, 84 k-points, spin-polarised): 24 min on 16 vCPUs (Intel Xeon).", "Together these used 12 vCPU-hours."]}}